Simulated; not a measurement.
{"formula": "K2NaCdCl5", "space_group": "Cmc2_1", "property": "band gap", "method": {"name": "HSE06, without phonons or spin–orbit coupling, but for the values that name the coupling", "program": "dft"}, "values": {"band_gap_eV": 5.09, "gap_type": "direct", "valence_top_at": "Γ", "conduction_bottom_at": "Γ", "least_direct_gap_eV": 5.09, "band_gap_with_spin_orbit_eV": 5.08}, "structure": {"cell": {"a": 4.064, "b": 17.226, "c": 13.645}, "sites": [["K", "4a", 0, 0.0913, 0], ["K", "4a", 0, 0.1378, 0.3717], ["Na", "4a", 0, 0.4628, 0.214], ["Cd", "4a", 0, 0.2207, 0.6445], ["Cl", "4a", 0, 0.074, 0.6033], ["Cl", "4a", 0, 0.267, 0.0119], ["Cl", "4a", 0, 0.3025, 0.2703], ["Cl", "4a", 0, 0.3689, 0.674], ["Cl", "4a", 0, 0.4945, 0.8937]], "relaxed_in": "r²SCAN+rVV10", "starting_structure": "a calculated one from the Alexandria database"}, "ground_state": {"method": "r²SCAN+rVV10", "program": "dft", "energy_above_hull_meV_per_atom": 44, "band_gap_eV": 4.24, "magnetic_order": "none"}, "notes_on_the_results": {"notes": ["The gap with spin–orbit coupling is HSE06's, less the 0.01 eV that the coupling takes from the gap in r²SCAN on this structure."], "on_the_method": {"known_error": "In our tests on ten ionic halides to which it gave 4 to 6 eV, HSE06 was 1.1 to 2.6 eV narrower than the measured band gap."}}, "run_times": {"this_property": ["HSE06 single point with band energies (18 atoms, 12 k-points, bands at 3 k-points): 32 s on 16 vCPUs (Intel Xeon).", "r²SCAN single point, 2 runs (18 atoms): 29 s (24 k-points) and 44 s (96 k-points) on 4 vCPUs (Intel Xeon).", "r²SCAN single point with band energies (18 atoms, 24 k-points, bands at 52 k-points): 37 s on 16 vCPUs (Intel Xeon).", "r²SCAN single point with band energies (18 atoms, 24 k-points, bands at 5 k-points): 48 s on 4 vCPUs (Intel Xeon).", "r²SCAN+SOC single point with band energies (18 atoms, 24 k-points, with a search for the band edges over many further k-points): 3.2 min on 16 vCPUs (Intel Xeon).", "Together these used 78 vCPU-minutes.", "Of these, the runs added for a study of the band edges with spin–orbit coupling (methods run: r²SCAN, r²SCAN+SOC) used 69 vCPU-minutes.", "A calculation may also rest on runs that weren't added for it."]}}